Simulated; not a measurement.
{"formula": "La2MnPt3Sb4", "space_group": "P-4m2", "property": "Mössbauer parameters", "of": {"nucleus": "121Sb"}, "method": {"name": "r²SCAN", "program": "dft", "known_error": "In our tests its isomer shifts missed 16 measured ones by 0.5 mm/s on average, and its quadrupole couplings missed 83 measured ones of various elements, three of them Sb's, by 10% in the median."}, "notes": ["The parameters are for atoms at rest. Velocities are for the γ ray of 37.13 keV. The coupling is eQVzz, for the ground level's tabulated quadrupole moment Q of −543 mb (Stone, IAEA, INDC(NDS)-0833, 2021). A site's number counts its element's sites in the structure's order.", "The hyperfine field rests on the calculated magnetic order, leaves out its orbital and dipolar parts, and isn't given as a value. At Sb in Pd₂MnSb it was 15% too large (Phys. Rev. C 13, OSTI 7362589).", "The isomer shift is against InSb, from the density at the nucleus by a straight line that is fitted to the measured shifts of 16 sites. In our tests that line put InSb itself at +0.47 mm/s, and not at zero. How well it ranks similar crystals hasn't been tested.", "Spin–orbit coupling is left out, which can move the gradients at and beside Pt and Sb. In our tests it moved some heavy elements' by next to nothing, and Bi's in Bi₂Se₃ by over half.", "The gradients are those of the magnetic state, whose order, uneven filling of the orbitals or slight distortion can give a site a gradient or an asymmetry that the structure's symmetry forbids.", "The remaining notes are on the crystal's structure and ground state.", "r²SCAN can give a metal moments that are too large, or that the real one lacks, and can choose the wrong order."], "structure": {"cell": {"a": 4.624, "c": 10.834}, "sites": [["La", "2g", 0, 0.5, 0.2468], ["Mn", "1a", 0, 0, 0], ["Pt", "1b", 0.5, 0.5, 0], ["Pt", "2g", 0, 0.5, 0.6257], ["Sb", "1c", 0.5, 0.5, 0.5], ["Sb", "1d", 0, 0, 0.5], ["Sb", "2g", 0, 0.5, 0.8679]], "relaxed_in": "r²SCAN", "starting_structure": "a calculated one from the Alexandria database"}, "values": {"sites": {"Sb1": {"isomer_shift_mm_per_s": -0.09, "quadrupole_coupling_mm_per_s": 5.88, "Vzz_1e21_V_per_m2": -13.4, "asymmetry": 0, "Vzz_axis": "along c", "contact_hyperfine_field_T": null}, "Sb2": {"isomer_shift_mm_per_s": -0.44, "quadrupole_coupling_mm_per_s": 7.53, "Vzz_1e21_V_per_m2": -17.2, "asymmetry": 0, "Vzz_axis": "along c", "contact_hyperfine_field_T": null}, "Sb3": {"isomer_shift_mm_per_s": 2.2, "quadrupole_coupling_mm_per_s": 4.15, "Vzz_1e21_V_per_m2": -9.47, "asymmetry": 0.18, "Vzz_axis": "at right angles to c", "contact_hyperfine_field_T": null}}, "mean_isomer_shift_mm_per_s": 0.97}, "ground_state": {"method": "r²SCAN", "program": "dft", "energy_above_hull_meV_per_atom": 119, "magnetic_order": "antiferromagnetic"}, "notes_on_the_results": {"notes": ["At Sb1 the calculation gives a contact hyperfine field of zero.", "At Sb2 the calculation gives a contact hyperfine field of zero.", "At Sb3 the calculation gives a contact hyperfine field of zero.", "By Löwdin's projections, Sb1's valence shell holds 1.65 s and 3.39 p electrons, of which the p orbital along the axis of Vzz holds 1.25 electrons, and the two across it 1.07 each on average; Sb2's valence shell holds 1.66 s and 3.36 p electrons, of which the p orbital along the axis of Vzz holds 1.26 electrons, and the two across it 1.05 each on average; Sb3's valence shell holds 1.57 s and 3.82 p electrons, of which the p orbital along the axis of Vzz holds 1.33 electrons, and the two across it 1.24 each on average. These counts move charge from anions to cations, so they compare only between sites with like neighbours, and to about 0.03 electron. In our tests such counts followed large changes of a gradient, but not always those of about 10%. In a few test crystals an s electron was worth about −19 mm/s of shift, and a p electron +1."]}, "run_times": {"this_property": ["r²SCAN single point with electric field gradients, 2 runs (20 atoms, spin-polarised): 48 s (243 k-points) and 1.7 min (392 k-points) on 16 vCPUs (Intel Xeon).", "r²SCAN single point (20 atoms, 256 k-points, spin-polarised): 65 s on 16 vCPUs (Intel Xeon).", "Together these used 58 vCPU-minutes."]}}